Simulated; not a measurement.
{"formula": "ScZn11Ge", "space_group": "C2/m", "property": "relaxed structure and formation energy", "method": {"name": "r²SCAN", "program": "dft", "known_error": "On alloys and other crystals with few anions or none in our tests, it missed measured formation enthalpies by 0.05 eV per atom and volumes by 1.5% on average. Its competing phases and elements may have used any of our builds. Put on one zero, their energies agreed within 0.13 meV per atom in nine of ten, but about one magnetic run in fifty ended in another state."}, "notes": ["A learned potential took the relaxation's first steps, and DFT finished it. No distortion of lower symmetry was looked for, except any that an order of spins or orbitals brings, so the crystal may be unstable against one.", "The hull is built from a list of measured and predicted phases of these elements, in the same method. Most of those were relaxed by a learned potential and then loosely by DFT, which in a few left the potential's cell as it was.", "In our tests the cohesive energies of 22 transition metals missed by 0.4 eV per atom on average, and a compound carries its elements' errors in proportion.", "The states at the Fermi level are averaged over about 0.1 eV.", "A label such as Zn1 counts that element's sites, in the structure's order.", "The formation energy is relative to hcp Sc (ferromagnetic in r²SCAN, unlike the real metal; the moments lower that metal by about 40 meV per Sc atom), hcp Zn and diamond Ge.", "Our list of phases has no other structure of this formula, so none was compared."], "structure": {"cell": {"a": 5.253, "b": 12.284, "c": 6.648, "beta": 113.32}, "sites": [["Sc", "2a", 0, 0, 0], ["Zn", "2d", 0, 0.5, 0.5], ["Zn", "4e", 0.25, 0.25, 0], ["Zn", "8j", 0.0962, 0.3916, 0.212], ["Zn", "8j", 0.1926, 0.1789, 0.3509], ["Ge", "2c", 0, 0, 0.5]], "relaxed_in": "r²SCAN", "before_relaxation": {"source": "a calculated one from the Alexandria database", "space_group": "C2/m", "cell": {"a": 5.253, "b": 12.571, "c": 6.749, "beta": 112.43}, "sites": [["Sc", "2a", 0, 0, 0], ["Zn", "2d", 0, 0.5, 0.5], ["Zn", "4e", 0.25, 0.25, 0], ["Zn", "8j", 0.0924, 0.3932, 0.2078], ["Zn", "8j", 0.1828, 0.1791, 0.3498], ["Ge", "2c", 0, 0, 0.5]]}}, "values": {"formation_energy_eV_per_atom": -0.077, "energy_above_hull_meV_per_atom": 85, "cohesive_energy_eV_per_atom": 1.93, "band_gap_eV": 0.0, "states_at_fermi_level_per_eV_per_atom": 0.25, "unenhanced_sommerfeld_coefficient_mJ_per_K2_per_mol_of_atoms": 0.6, "density_g_per_cm3": 7.05, "volume_Å3_per_atom": 15.15, "magnetic_order": "none", "dimensions_of_bonding": 3, "is_polar": false, "nearest_neighbours_Å": {"Zn–Zn": 2.51, "Zn–Ge": 2.59, "Sc–Zn": 3.07}, "neighbours": {"Sc": "18 Zn at 3.07 to 3.34 Å and 2 Ge at 3.32 Å", "Zn1": "8 Zn (4 at 2.54 and 4 at 2.67 Å), 2 Ge at 2.63 Å and 2 Sc at 3.32 Å [icosahedron]", "Zn2": "10 Zn at 2.51 to 2.70 Å and 2 Sc at 3.34 Å [icosahedron]", "Zn3": "9 Zn at 2.51 to 3.02 Å, 1 Ge at 2.59 Å and 2 Sc at 3.17 and 3.26 Å", "Zn4": "11 Zn at 2.53 to 3.15 Å, 1 Ge at 2.76 Å and 1 Sc at 3.07 Å", "Ge": "10 Zn (4 at 2.59, 2 at 2.63 and 4 at 2.76 Å) and 2 Sc at 3.32 Å [icosahedron]"}, "lowest_mixture_of_other_formulas": [{"formula": "ScZn12", "space_group": "I4/mmm", "share_of_atoms": 0.909, "formation_energy_eV_per_atom": -0.163, "structure_is_from": "the Materials Project"}, {"formula": "Ge", "share_of_atoms": 0.07}, {"formula": "ScZnGe", "space_group": "P6_3/mmc", "share_of_atoms": 0.021, "formation_energy_eV_per_atom": -0.625, "structure_is_by_analogy": true}], "energy_above_that_mixture_meV_per_atom": 85}, "notes_on_the_results": {"notes": ["No lower state came from starting with parallel or opposed spins."]}, "run_times": {"relaxation_and_ground_state": ["The learned potential PET-MAD, first guess at the structure, which DFT may not use (13 atoms): 16 s on 4 vCPUs (AMD EPYC).", "r²SCAN single point, 2 runs (13 atoms): 24 s (48 k-points, spin-polarised) and 24 s (192 k-points, light settings) on 4 vCPUs (Intel Xeon).", "r²SCAN single point, 8 runs: from 5 s (13 atoms, 192 k-points, spin-polarised, light settings) to 14 s (26 atoms, 96 k-points, spin-polarised, light settings) on 16 vCPUs (AMD EPYC), summing to 72 s.", "r²SCAN relaxation, 2 runs (13 atoms): 8 s (240 k-points, 5 steps) and 10 s (450 k-points, 4 steps) on 16 vCPUs (AMD EPYC).", "r²SCAN single point with band energies (13 atoms, 240 k-points, bands at 338 k-points): 9 s on 16 vCPUs (AMD EPYC).", "Together these used 31 vCPU-minutes."]}}